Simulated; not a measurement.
{"formula": "GdTb(PO4)2", "space_group": "I-4m2", "property": "effective masses", "method": {"name": "r²SCAN without spin–orbit coupling or phonons, as the bare bands' conductivity masses, averaged over each edge's carriers at 300 K", "program": "Our DFT code and BoltzTraP2 26.3.1"}, "notes": ["A carrier's mass is the harmonic mean over directions.", "The distance to the next band is the least at one k-point, among the states within 0.1 eV of the edge.", "A density-of-states mass is that of one band with both spins which would hold as many carriers.", "Spin–orbit coupling on its heavy atoms can change the masses markedly.", "Real 4f levels, which are left out, can lie within the gap, and then take the place of a band edge.", "The moments are held in their order, which a real crystal may have lost at 300 K. Another order, even of nearly the same energy, can halve or double a heavy mass.", "Values are capped at 50 mₑ. A heavier mass is only rough, and the interpolation's noise can make it far too light.", "Coordinates of k are in the reciprocal axes of the conventional cell.", "The remaining notes are on the crystal's structure and ground state.", "Tb is calculated as trivalent, with its 4f electrons held in the core, so their moment and levels are left out. Its PAW file is pslibrary's, regenerated with an added f projector that was set by agreement with VASP.", "Tb's filled 4f level can really lie above the anions' bands, and narrow the gap greatly.", "The gap in r²SCAN is usually too narrow, unless a real 4f level lies inside it.", "r²SCAN can choose the wrong magnetic order, or give one to a crystal that really has none."], "caution": "Some of these results are doubtful; see the notes after them.", "structure": {"cell": {"a": 6.956, "c": 6.072}, "sites": [["Gd", "2a", 0, 0, 0], ["Tb", "2c", 0, 0.5, 0.25], ["P", "2b", 0, 0, 0.5], ["P", "2d", 0, 0.5, 0.75], ["O", "8i", 0.1746, 0, 0.6567], ["O", "8i", 0.327, 0, 0.0915]], "relaxed_in": "r²SCAN", "starting_structure": "a calculated one from the Materials Project"}, "values": {"electron_mass_mₑ": "over 50", "electron_masses_by_direction_mₑ": {"in the ab plane": "over 50", "along c": "over 50"}, "electron_density_of_states_mass_mₑ": "over 50", "conduction_bottom_at": "zone-boundary point k = (0.5, 0, 0.5)", "distance_to_the_next_conduction_band_of_its_spin_eV": 0.0, "distance_to_the_conduction_bottom_of_the_other_spin_eV": 1.3, "hole_mass_mₑ": 3.3, "hole_masses_by_direction_mₑ": {"in the ab plane": 2.6, "along c": 8.2}, "hole_density_of_states_mass_mₑ": 4.2, "effective_density_of_valence_states_at_300_K_per_cm3": 2.2e+20, "valence_top_at": "Γ", "distance_to_the_next_valence_band_of_its_spin_eV": 0.0, "distance_to_the_valence_top_of_the_other_spin_eV": 0.01}, "ground_state": {"method": "r²SCAN", "program": "our DFT code", "energy_above_hull_meV_per_atom": 1, "magnetic_order_without_the_4f_moments_of_Tb": "ferromagnetic", "kind_of_order_is_decided_in_this_method": false}, "notes_on_the_results": {"notes": ["Electrons, whose edge lies at the zone-boundary point k = (0.5, 0, 0.5): 310 mₑ in the ab plane and 220 along c, with a harmonic mean of 270. Their density-of-states mass, that of one band with both spins which would hold as many carriers as all their valleys do, is 56 mₑ. At the edge's own wavevector, the next band of its spin lies 0.01 eV higher. Among the states within 0.1 eV of the edge, that vertical distance falls to zero. The other spin's edge lies about 1.30 eV higher.", "HSE06 puts the conduction bottom at zone-boundary point k = (0.5, 0.5, 0), so the electrons' masses may differ from these.", "The conduction bottom is probably gadolinium's empty 4f level, as it chiefly was in 161 of the 162 similar crystals with such heavy electrons whose edges we analysed. The electrons' masses then depend strongly on where that level falls, and in one repeat a second code's was nearly three times as heavy.", "The remaining notes are on the crystal's structure and ground state.", "The magnetic order is undecided, since the lowest states are too close to rank with confidence."], "on_the_method": {"known_error": "We have no test on magnets or on bands as narrow as its electrons' and holes', whose masses depend strongly on the functional, and whose real carriers often hop as small polarons."}}, "run_times": {"this_property": ["Our DFT code, r²SCAN single point with band energies, 5 runs (12 atoms, 256 k-points, spin-polarised): from 18 s to 47 s (both of those: bands at 320 k-points) on 16 vCPUs, summing to 2.5 min.", "BoltzTraP2, band interpolation and Boltzmann transport (12 atoms, 14 bands, 438 irreducible k-points): 8 s on 4 vCPUs (AMD EPYC).", "Together these used 41 vCPU-minutes."]}}